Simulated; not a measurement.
{"formula": "Ti6PdZn", "space_group": "Pm-3", "property": "a calculation that gave no result", "of": {"calculation": "magnetocrystalline anisotropy", "settings": {"functional": "r2SCAN", "self-consistent": false}}, "method": {"name": "magnetocrystalline anisotropy, for the crystal as relaxed in r²SCAN", "program": "dft"}, "caution": "The crystal's structure or ground state is in some doubt; see the notes after the results.", "structure": {"cell": {"a": 5.05}, "sites": [["Ti", "6f", 0.2526, 0, 0.5], ["Pd", "1a", 0, 0, 0], ["Zn", "1b", 0.5, 0.5, 0.5]], "relaxed_in": "r²SCAN", "starting_structure": "a calculated one from the Open Quantum Materials Database"}, "ground_state": {"method": "r²SCAN", "program": "dft", "energy_above_hull_meV_per_atom": 10, "magnetic_order": "antiferromagnetic"}, "notes_on_the_results": {"notes": ["The anisotropy is not settled, since the spins' response to spin–orbit coupling could not be solved.", "The remaining notes are on the crystal's structure and ground state.", "DFT often gives a metal weak moments that the real one lacks, so this one's may not be real.", "In its magnetic order, a distortion strains the crystal by up to 0.3% and shifts atoms by up to 0.02 Å, which is averaged out in the structure that is given."]}, "run_times": {"this_calculation": ["r²SCAN single point with force-theorem magnetic anisotropy, stopped by an error (16 atoms, 196 k-points, spin-polarised): 55 s on 16 vCPUs (AMD EPYC)."]}}